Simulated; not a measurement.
{"formula": "ReB2", "space_group": "P6_3/mmc", "property": "the thermal expansion, the Grüneisen parameter, and the volume and bulk modulus when warm", "method": {"name": "quasi-harmonic phonons, starting from the crystal as relaxed in r²SCAN", "program": "The DFT code; the learned potential PET-OMAD; the learned potential PET-MAD; the learned potential PET-OMat", "settings": {"functional": "PBEsol", "axes": true}, "run_in": "PBEsol", "by_quantity": ["bulk modulus: PBEsol, Reuss's bound at 300 K, on the crystal relaxed again in that", "Grüneisen parameter: PBEsol, quasi-harmonic to first order, at 300 K, on the crystal relaxed again in that", "heat capacity: PBEsol, quasi-harmonic to first order, at constant pressure, with the electrons' part, if any, at 300 K, on the crystal relaxed again in that", "linear thermal expansion: PBEsol, quasi-harmonic to first order, at 300 K, on the crystal relaxed again in that; a mean over directions", "mean linear thermal expansion: PBEsol, quasi-harmonic to first order, on the crystal relaxed again in that; a mean over directions"], "in_general": "Phonons at a few wavevectors are calculated with the crystal pulled and pushed, after relaxing it in the chosen functional. Grüneisen's relation gives the expansion, at the volume of 0 K. Further anharmonicity and magnetic disorder are left out. For 50 simple crystals at 300 K, PBEsol and r²SCAN were typically 5–10% off measurement, and one time in ten a quarter off (Adachi, 2009; Corruccini and Gniewek, 1961; others). The DFT code gives the forces and stresses. Our own scripts take the compliance and the phonons by finite differences, and sum over the modes. Learned potentials, on structures that they relaxed, usually guide the choice of wavevectors and swelling.", "caveats": ["Learned potentials only chose its wavevectors and screened its stability.", "This first-order formula was chosen here over the full quasi-harmonic one because it matched measured expansions better, and this crystal may have been among those compared."]}, "values": {"mean_linear_thermal_expansion_at_300_K_by_PBEsol_in_10⁻⁶/K": 3.8, "mean_linear_thermal_expansion_from_300_to_1000_K_by_PBEsol_in_10⁻⁶/K": 5.3, "mean_Grüneisen_parameter_at_300_K_by_PBEsol": 1.35, "thermal_pressure_coefficient_at_300_K_by_PBEsol_in_MPa/K": 3.9, "Reuss_bulk_modulus_at_300_K_by_PBEsol_in_GPa": "339.1 (and 348.9 at 0 K without vibrations)", "heat_capacity_at_constant_pressure_at_300_K_by_PBEsol_in_J/(K·mol_of_atoms)": 15.8, "volume_at_300_K_with_vibrations_by_PBEsol_in_Å³_per_atom": "9.06 (and 8.99 without them)", "mean_linear_thermal_expansion_at_300_K_in_the_full_quasi-harmonic_approximation_by_PBEsol_in_10⁻⁶/K": 3.9, "share_of_the_positive_part_of_the_expansion_at_300_K_that_modes_with_a_negative_Grüneisen_parameter_cancel_by_PBEsol_in_%": 0, "thermal_expansion_along_a_at_300_K_by_PBEsol_in_10⁻⁶/K": 3.8, "thermal_expansion_along_b_at_300_K_by_PBEsol_in_10⁻⁶/K": 3.8, "thermal_expansion_along_c_at_300_K_by_PBEsol_in_10⁻⁶/K": 3.8, "lowest_thermal_expansion_in_any_direction_at_300_K_by_PBEsol_in_10⁻⁶/K": 3.8, "highest_thermal_expansion_in_any_direction_at_300_K_by_PBEsol_in_10⁻⁶/K": 3.8}, "structure": {"cell": {"a": 2.903, "c": 7.461}, "sites": [["Re", "2c", "1/3", "2/3", 0.25], ["B", "4f", "1/3", "2/3", 0.5481]], "relaxed_in": "r²SCAN", "starting_structure": "a measured one from the Crystallography Open Database"}, "notes_on_the_results": {"notes": ["Thermal expansion, quasi-harmonic to first order, in the DFT code with PBEsol, after relaxing the crystal again in that method, to 8.99 Å³ per atom. The phonons are frozen waves at 4 special wavevectors, in supercells of up to 24 atoms, with the crystal pulled and pushed by up to 0.8%. As a check, a set that samples the zone more coarsely (2 special wavevectors, in supercells of up to 24 atoms) gives a mean coefficient of 3.8 × 10⁻⁶/K and a mean Grüneisen parameter of 1.37. Along an axis the two sets differ by up to 0.1. Both sets were chosen by the learned potentials PET-OMAD and PET-MAD, which give 4.3 and 4.6 × 10⁻⁶/K for the mean coefficient, on structures that the potentials relaxed and DFT didn't.", "At 300 K the mean linear coefficient is 3.8 × 10⁻⁶/K: 3.8 across c and 3.8 along c. The mean coefficient is 1.2 at 100 K, 2.6 at 200 K, 4.6 at 400 K, 5.1 at 500 K, 5.6 at 700 K, 5.9 at 1000 K and 6.1 at 1300 K, and averages 5.3 from 300 to 1000 K. The modes and the stiffness are kept as at 0 K, so a real crystal's coefficient usually rises further when hot.", "At 300 K the coefficient is the mean Grüneisen parameter, 1.35, times the heat capacity, 2.88 J/(K cm³), over three times the bulk modulus, 341.1 GPa by Reuss's bound, all at the volume that zero-point motion gives at 0 K. The first two multiply to the thermal pressure coefficient, by which the pressure rises at fixed volume: 3.90 MPa/K. The full quasi-harmonic approximation, which lets the crystal soften as it swells and here, as a simplification, takes each frequency as a straight line in the strain, gives 3.9 × 10⁻⁶/K, which is no surer.", "The lowest third of the modes, at 185 cm⁻¹ on average and with 98% of their kinetic energy on Re, have a Grüneisen parameter of 1.41, and add 2.0 × 10⁻⁶/K to the mean coefficient. For the middle third (570 cm⁻¹, 98% on B) those are 1.13 and 0.9, and for the highest (745 cm⁻¹, 100% on B) 1.56 and 0.9. In the coarser set of wavevectors the parameters differ from these by up to 0.02, and the frequencies by up to 2%. No mode at these wavevectors has a negative Grüneisen parameter.", "If the cell were held, the thermal pressure would grow by 3.60 across c and 4.90 along c, in MPa/K. The compliances that turn that into strain, at the volume of 0 K, are S₁₁ + S₁₂ = 1.28, S₁₃ = −0.15 and S₃₃ = 1.00 per TPa.", "Zero-point motion changes the static crystal's volume by +0.67%, and warming to 300 K by a further +0.17%, which makes 9.06 Å³ per atom. That takes the bulk modulus from the static crystal's 348.9 GPa to 339.1. The heat capacity at 300 K is 15.7 J/(K·mol of atoms) at constant volume, and 15.8 at constant pressure. Of each, 0.1 is the electrons'.", "The calculated modes' frequencies follow, in cm⁻¹ at the volume of 0 K, with each one's Grüneisen parameter under an even pressure in brackets. At q = (0, 0, 1/4), which stands for 6.2% of the zone: 2 × 51 (1.08), 97 (1.15), 2 × 136 (1.06), 215 (1.34), 2 × 421 (1.24), 2 × 476 (1.17), 635 (1.60), 660 (1.41), 2 × 699 (1.69), 2 × 731 (1.60), 746 (1.38), 779 (1.34). At q = (1/4, 0, 1/4), which stands for 37.5% of the zone: 131 (1.05), 147 (1.23), 171 (1.21), 187 (1.43), 193 (1.65), 223 (1.29), 462 (1.07), 492 (1.07), 521 (1.15), 554 (1.06), 631 (1.46), 661 (1.36), 718 (1.62), 718 (1.68), 738 (1.61), 739 (1.46), 757 (1.42), 774 (1.49). At q = (1/2, 0, 1/4), which stands for 18.8% of the zone: 152 (1.08), 179 (1.37), 189 (1.57), 192 (1.90), 211 (1.67), 227 (1.36), 495 (0.95), 505 (0.97), 599 (1.04), 623 (1.22), 635 (1.15), 657 (1.25), 727 (1.63), 737 (1.68), 745 (1.62), 748 (1.44), 755 (1.48), 791 (1.48). At q = (1/4, 1/4, 1/4), which stands for 37.5% of the zone: 183 (1.51), 190 (1.36), 196 (1.75), 206 (1.63), 215 (1.51), 227 (1.32), 534 (0.88), 535 (0.88), 579 (1.15), 607 (1.10), 625 (1.26), 647 (1.23), 727 (1.60), 734 (1.54), 741 (1.51), 749 (1.67), 767 (1.59), 769 (1.48). Here q is in the reciprocal axes of the conventional cell.", "In DFT the crystal is stable at the wavevectors that were calculated, near the volume that zero-point motion gives it, and hasn't been tested elsewhere. The electrons are smeared by 0.25 eV, which can hide an instability that comes from states near the Fermi level. The crystal is stable throughout the zone in the learned potentials PET-OMAD, PET-MAD and PET-OMat, on structures that the potentials relaxed and DFT didn't. In a metal the axes are much less sure than their mean. Left out are defects, melting and other changes of phase, and any anharmonicity beyond the modes' shift with strain."]}, "run_times": {"this_calculation": ["PBEsol single point, 14 runs (6 atoms): from 1 s (192 k-points) to 2 s (2,023 k-points) on 4 vCPUs (AMD EPYC), summing to 27 s.", "PBEsol single point, 88 runs (24 atoms): from 5 s to 18 s (both of those: 144 k-points) on 16 vCPUs, summing to 14 min.", "PBEsol relaxation, 2 runs (6 atoms, 5 steps): 7 s (845 k-points) and 7 s (2,023 k-points) on 4 vCPUs (AMD EPYC).", "The learned potential PET-OMAD, relaxation, and quasi-harmonic phonons in supercells (6-atom unit cell): 82 s on 4 vCPUs (AMD EPYC).", "The learned potential PET-MAD, relaxation, and quasi-harmonic phonons in supercells (6-atom unit cell): 2.2 min on 4 vCPUs (AMD EPYC).", "The learned potential PET-OMat, relaxation, and quasi-harmonic phonons in supercells (6-atom unit cell): 82 s on 4 vCPUs (AMD EPYC).", "Together these used 4.0 vCPU-hours."]}}